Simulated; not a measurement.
{"formula": "Rb5AuH4", "space_group": "C2/m", "property": "orbital make-up of the electronic states", "method": {"name": "r²SCAN+rVV10, with Löwdin's projections of the states", "program": "our DFT code", "known_error": "In our tests on 61 crystals, our DFT code and VASP agreed within 0.05 eV on a centre and 1 point on a share nine times in ten, but another choice of orbitals often changes a share by 10 to 60% of itself, and typically moves a centre by 0.1 eV, or by 0.3 for an early metal's d and 0.7 for a metal's p."}, "notes": ["Our DFT code projects the states on free atoms' orbitals, made orthogonal by Löwdin's method, and our own script averages over energy, so counts and shares are approximate.", "A shell's centre is the mean energy of the middle 80% of its filled states, over all its element's atoms, and its marks are the means around their 10% and 90% points. Its count includes its share of the bonds, so a formally empty shell has one too.", "Energies are from the valence-band top, and states are counted down to −12 eV, or −17 for Rb 4p. A shell may have gaps between its marks, so its centre is a mean and needn't be a level. Weight in a distant band can pull a mark far out, and the centre too.", "The shares of the highest filled and the lowest empty state are means over any states that are degenerate with them. Those within 0.3 eV can differ, since a flatter band nearby can outweigh that state.", "These states are calculated without spin–orbit coupling, which would split Au 5d and Rb 4p.", "The remaining notes are on the crystal's structure and ground state.", "The gap in r²SCAN+rVV10 is typically 20 to 30% too narrow, by our tests."], "caution": "Some of these results are doubtful; see the notes after them.", "values": {"filled_shells": {"Rb 4p": {"electrons_per_atom": 6.0, "centre_eV": -10.5, "lower_mark_eV": -10.7, "upper_mark_eV": -10.4}, "Au 5d": {"electrons_per_atom": 10.0, "centre_eV": -1.95, "lower_mark_eV": -2.0, "upper_mark_eV": -1.8}, "H 1s": {"electrons_per_atom": 1.6, "centre_eV": -0.38, "lower_mark_eV": -0.9, "upper_mark_eV": -0.2}}, "shares_within_0.3_eV_of_the_valence_band_top_percent": {"H 1s": 85, "the rest": 15}, "shares_within_0.3_eV_of_the_conduction_band_bottom_percent": {"H 1s": 3, "the rest": 97}, "shares_of_the_highest_filled_state_percent": {"H 1s": 82, "Au 5d": 1, "the rest": 17}, "shares_of_the_lowest_empty_state_percent": {"H 1s": 1, "the rest": 99}}, "structure": {"cell": {"a": 14.436, "b": 4.307, "c": 10.807, "beta": 119.31}, "sites": [["Rb", "2a", 0, 0, 0], ["Rb", "4i", 0.2072, 0, 0.8194], ["Rb", "4i", 0.386, 0, 0.6202], ["Au", "2c", 0, 0, 0.5], ["H", "4i", 0.2007, 0, 0.2871], ["H", "4i", 0.4036, 0, 0.0961]], "relaxed_in": "r²SCAN+rVV10", "starting_structure": "a calculated one from the Alexandria database"}, "ground_state": {"method": "r²SCAN+rVV10", "program": "our DFT code", "energy_above_hull_meV_per_atom": 43, "magnetic_order": "none"}, "notes_on_the_results": {"notes": ["The highest energy at which Rb 4p holds most of the states is −10.29 eV, and the next band begins 8.15 eV above that.", "The rest of the states lies in shells that aren't named, such as most elements' outer s, or in no orbital, as between the atoms. At the conduction-band bottom it is so large that the named shells are a poor description. Most metals' empty p shells aren't projected on, so their neighbours' counts and shares take in part of that weight."]}, "run_times": {"this_property": ["Our DFT code, r²SCAN+rVV10 single point with density of states (10 atoms, 7×7×7 k-mesh, 14×14×14 k-mesh for the density of states): 79 s on 16 vCPUs (Intel Xeon)."]}}